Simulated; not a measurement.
{"formula": "Mn2Pd3Pt2", "space_group": "C2/m", "property": "relaxed structure and formation energy", "method": {"name": "r²SCAN", "program": "our DFT code", "known_error": "On magnetic metals in our tests, it missed measured formation enthalpies by 0.08 eV per atom and volumes by 2% on average. Its competing phases and elements may have used any of our builds. Put on one zero, their energies agreed within 0.13 meV per atom in nine of ten, but about one magnetic run in fifty ended in another state."}, "notes": ["A learned potential took the relaxation's first steps, and DFT finished it. No distortion of lower symmetry was looked for, except any that an order of spins or orbitals brings, so the crystal may be unstable against one.", "The values with spin–orbit coupling rest on a further run, with no atom moved and the spins started along c. All the others leave it out. In our tests on six compounds, our DFT code and VASP differed by 0.01 eV per atom on average in the coupling's effect on the formation energy.", "The hull is built from a list of measured and predicted phases of these elements, in the same method. Most of those were relaxed by a learned potential and then loosely by DFT, which in a few left the potential's cell as it was.", "In our tests the cohesive energies of 22 transition metals missed by 0.4 eV per atom on average, and a compound carries its elements' errors in proportion.", "The states at the Fermi level are averaged over about 0.1 eV.", "A label such as Pd1 counts that element's sites, in the structure's order.", "The formation energy is relative to antiferromagnetic δ-Mn (lower in r²SCAN than its usual form), fcc Pd (ferromagnetic in r²SCAN, unlike the real metal; the moments lower that metal by about 10 meV per Pd atom) and fcc Pt.", "Our list of phases has no other structure of this formula, so none was compared.", "A non-collinear magnetic order, of which none was calculated, may be lower.", "r²SCAN can give a metal moments that are too large, or that the real one lacks, and can choose the wrong order."], "structure": {"cell": {"a": 8.802, "b": 3.854, "c": 6.232, "beta": 98.61}, "sites": [["Mn", "4i", 0.4263, 0, 0.2842], ["Pd", "2a", 0, 0, 0], ["Pd", "4i", 0.2834, 0, 0.8551], ["Pt", "4i", 0.1377, 0, 0.4259]], "relaxed_in": "r²SCAN", "before_relaxation": {"source": "a calculated one from the Alexandria database", "space_group": "C2/m", "cell": {"a": 8.877, "b": 3.849, "c": 6.297, "beta": 98.88}, "sites": [["Mn", "4i", 0.4261, 0, 0.2829], ["Pd", "2a", 0, 0, 0], ["Pd", "4i", 0.2829, 0, 0.854], ["Pt", "4i", 0.1382, 0, 0.4283]]}}, "values": {"formation_energy_eV_per_atom": -0.425, "energy_above_hull_meV_per_atom": 41, "cohesive_energy_eV_per_atom": 4.73, "band_gap_eV": 0.0, "states_at_fermi_level_per_eV_per_atom": 0.81, "unenhanced_sommerfeld_coefficient_mJ_per_K2_per_mol_of_atoms": 1.92, "density_g_per_cm3": 13.02, "volume_Å3_per_atom": 14.93, "magnetic_order": "antiferromagnetic", "kind_of_order_is_decided_in_this_method": true, "net_moment_μB_per_formula_unit": 0.0, "formation_energy_with_spin_orbit_eV_per_atom": -0.414, "band_gap_with_spin_orbit_eV": 0.0, "states_at_fermi_level_with_spin_orbit_per_eV_per_atom": 0.8, "dimensions_of_bonding": 3, "is_polar": false, "nearest_neighbours_Å": {"Mn–Pd": 2.72, "Pt–Pt": 2.72, "Pd–Pt": 2.75}, "neighbours": {"Mn": "6 Pd at 2.72 to 2.82 Å, 5 Pt (2 at 2.73, 2 at 2.76 and 1 at 2.81 Å) and 1 Mn at 2.81 Å [cuboctahedron]", "Pd1": "2 Pt at 2.75 Å, 4 Mn at 2.76 Å and 6 Pd (4 at 2.77 and 2 at 2.78 Å) [cuboctahedron]", "Pd2": "4 Mn (2 at 2.72, 1 at 2.78 and 1 at 2.82 Å), 3 Pt (2 at 2.76 and 1 at 2.79 Å) and 5 Pd (2 at 2.76, 2 at 2.77 and 1 at 2.78 Å) [cuboctahedron]", "Pt": "3 Pt (1 at 2.72 and 2 at 2.82 Å), 5 Mn (2 at 2.73, 2 at 2.76 and 1 at 2.81 Å) and 4 Pd (1 at 2.75, 2 at 2.76 and 1 at 2.79 Å) [cuboctahedron]"}, "lowest_mixture_of_other_formulas": [{"formula": "MnPdPt", "space_group": "P4/mmm", "share_of_atoms": 0.429, "formation_energy_eV_per_atom": -0.532, "structure_is_from": "our own calculations"}, {"formula": "MnPd3", "space_group": "I4/mmm", "share_of_atoms": 0.286, "formation_energy_eV_per_atom": -0.364, "structure_is_from": "the Materials Project"}, {"formula": "MnPdPt2", "space_group": "P4/mmm", "share_of_atoms": 0.286, "formation_energy_eV_per_atom": -0.466, "structure_is_from": "Alexandria"}], "energy_above_that_mixture_meV_per_atom": 41}, "run_times": {"relaxation_and_ground_state": ["The learned potential PET-OMat, first guess at the structure, which DFT may not use (7 atoms): 7 s on 4 vCPUs (AMD EPYC).", "Our DFT code, r²SCAN single point (7 atoms, 100 k-points, spin-polarised): 12 s on 4 vCPUs (Intel Xeon).", "Our DFT code, r²SCAN single point, 17 runs (spin-polarised): from 6 s (7 atoms, 480 k-points, light settings) to 31 s (14 atoms, 432 k-points) on 16 vCPUs, summing to 4.8 min.", "Our DFT code, r²SCAN relaxation, 2 runs (spin-polarised, 5 steps): 9 s (7 atoms, 400 k-points) and 23 s (14 atoms, 200 k-points) on 16 vCPUs.", "Our DFT code, r²SCAN single point with band energies (14 atoms, 432 k-points, bands at 315 k-points, spin-polarised): 2.2 min on 16 vCPUs (Intel Xeon).", "Our DFT code, r²SCAN single point with density of states (14 atoms, 108 k-points, 864-point k-mesh for the density of states, spin-polarised): 34 s on 16 vCPUs (Intel Xeon).", "Our DFT code, r²SCAN+SOC single point with density of states (14 atoms, 108 k-points, 864-point k-mesh for the density of states): 2.5 min on 16 vCPUs (Intel Xeon).", "Together these used 2.8 vCPU-hours."]}}